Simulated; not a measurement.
{"formula": "LiEuNiF6", "space_group": "P-31c", "property": "altermagnetism and spin splitting", "method": {"name": "r²SCAN+U (U = 2.4 eV on Ni)", "program": "dft", "known_error": "Its classing of a given order agreed with a second analysis for all 137 antiferromagnets in our tests, so it is as sure as the calculated order and structure."}, "notes": ["These values belong to the calculated collinear order, which may well not be the real one, and another order would have others.", "The remaining notes are on the crystal's structure and ground state.", "r²SCAN puts Eu's filled 4f levels too high, which narrows the gap of a compound of divalent Eu or closes it, and its volume can be 5% too small. It also binds trivalent Eu too weakly, by about 0.6 eV for each Eu atom beyond its usual error, in our test against measurement.", "Beside the open 4f shell of trivalent Ce, Eu or Yb, the gap in r²SCAN+U usually opens at the 4f levels, and was 4 to 8 times too narrow in our tests on five oxides.", "r²SCAN+U can choose the wrong magnetic order, or give one to a crystal that really has none."], "caution": "The crystal's structure or ground state is in some doubt; see the notes after the results.", "values": {"is_altermagnet": false, "largest_spin_moment_within_a_sphere_μB": 5.9, "best_other_order_less_best_altermagnet_meV_per_magnetic_atom": -117}, "structure": {"cell": {"a": 5.109, "c": 9.942}, "sites": [["Li", "2c", "1/3", "2/3", 0.25], ["Eu", "2b", 0, 0, 0], ["Ni", "2d", "2/3", "1/3", 0.25], ["F", "12i", 0.0024, 0.3523, 0.6371]], "relaxed_in": "r²SCAN+U (U = 2.4 eV on Ni)", "starting_structure": "a calculated one from the Open Quantum Materials Database"}, "ground_state": {"method": "r²SCAN+U", "program": "dft", "energy_above_hull_meV_per_atom": 41, "magnetic_order": "antiferromagnetic", "kind_of_order_is_decided_in_this_method": false}, "notes_on_the_results": {"notes": ["In the calculated order, Ni spins are opposed in 2/3 of the Ni–Ni pairs at 5.11 Å and in 2/3 at 5.78 Å. In the calculated order, Eu spins are parallel out to 4.97 Å, and opposed in 2/3 of the Eu–Eu pairs at 5.11 Å and in 2/3 at 7.13 Å. The real crystal's pattern can be another.", "It isn't an altermagnet, since a translation takes one spin's atoms to the other's, which makes the two spins' bands the same at every k-point. Of the orders that were searched, the best altermagnet lies 117 meV per Eu or Ni atom higher. That compares the best order of each sort on the structure and k-points of the search's rougher runs, and so leaves out what each gains by relaxing.", "The remaining notes are on the crystal's structure and ground state.", "Its Eu has a moment of about 6 μB, which marks it as trivalent, or nearly so. The real trivalent ion has no moment in its ground state, since its orbital moment, which is left out here, cancels its spin. r²SCAN+U also puts its one empty majority-spin 4f level at or just above the Fermi level, which closes any real gap or makes it far too narrow.", "The magnetic order is undecided, since the lowest states are too close to rank with confidence.", "In its magnetic order, a distortion strains the crystal by up to 1.1% and shifts atoms by up to 0.02 Å, which is averaged out in the structure that is given."]}}